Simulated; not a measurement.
{"formula": "KCd2Zn2P3", "space_group": "R-3m", "property": "effective masses", "method": {"name": "r²SCAN without spin–orbit coupling or phonons, as the bare bands' conductivity masses, averaged over each edge's carriers at 300 K", "program": "The DFT code and BoltzTraP2 26.3.1", "known_error": "In our tests against HSE06 with spin–orbit coupling, r²SCAN's mean masses were 8% off for the electrons of 12 semiconductors and 13% off for the holes of nine, which were mostly too light."}, "notes": ["A carrier's mass is the harmonic mean over directions.", "The distance to the next band is the least at one k-point, among the states within 0.1 eV of the edge.", "Spin–orbit coupling splits a degenerate valence top, and can make the holes' density-of-states mass lighter."], "values": {"electron_mass_mₑ": 0.13, "electron_masses_by_direction_mₑ": {"in the ab plane": 0.12, "along c": 0.16}, "electron_density_of_states_mass_mₑ": 0.12, "effective_density_of_conduction_states_at_300_K_per_cm3": 1.1e+18, "conduction_bottom_at": "Γ", "distance_to_the_next_conduction_band_eV": 0.7, "hole_mass_mₑ": 0.62, "hole_masses_by_direction_mₑ": {"in the ab plane": 0.41, "along c": 36}, "hole_density_of_states_mass_mₑ": 1.6, "effective_density_of_valence_states_at_300_K_per_cm3": 5.2e+19, "valence_top_at": "Γ", "distance_to_the_next_valence_band_eV": 0.0}, "structure": {"cell": {"a": 4.088, "c": 37.237}, "sites": [["K", "3a", 0, 0, 0], ["Cd", "6c", 0, 0, 0.1999], ["Zn", "6c", 0, 0, 0.4037], ["P", "3b", 0, 0, 0.5], ["P", "6c", 0, 0, 0.2695]], "relaxed_in": "r²SCAN", "starting_structure": "a calculated one, made by putting other elements into a structure from the Materials Project or the Crystallography Open Database and relaxing it with the learned potential PET-OMat"}, "ground_state": {"method": "r²SCAN", "program": "dft", "energy_above_hull_meV_per_atom": 0, "magnetic_order": "none"}, "notes_on_the_results": {"notes": ["Two bands meet at the valence top, to within 5 meV.", "The remaining notes are on the crystal's structure and ground state.", "At its size, the gap in r²SCAN is typically 20 to 40% too narrow, by our tests, and can be under half the real one."]}, "run_times": {"this_property": ["r²SCAN single point with band energies, 4 runs (8 atoms, 128 k-points): from 13 s (bands at 48 k-points) to 15 s (bands at 111 k-points) on 4 vCPUs (Intel Xeon), summing to 56 s.", "r²SCAN single point with band energies, 2 runs (8 atoms, 128 k-points, bands at 320 k-points): 10 to 15 s each on 16 vCPUs (Intel Xeon).", "BoltzTraP2, band interpolation and Boltzmann transport (8 atoms, 4 bands, 408 irreducible k-points): 20 s on 4 vCPUs (AMD EPYC).", "Together these used 12 vCPU-minutes."]}}